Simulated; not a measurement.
{"formula": "La2ZrS5", "space_group": "Pnma", "property": "vacancy", "of": {"defect": "Zr vacancy", "charge": 0}, "method": {"name": "r²SCAN supercell, relaxed in a fixed cell", "program": "dft", "known_error": "In 25 pure metals the vacancy's energy was 0.3 eV from the measured one on average and up to 1.1 eV off, and five vacancies other than O's in compounds with a gap were 0.2 to 1.1 eV too low; no alloy or metallic compound was checked, and of magnetic compounds only two oxides, whose O vacancies were 0.3 and 0.9 eV too high."}, "notes": ["Only the neutral defect was calculated, though in a crystal with a gap a charged one may cost less.", "The remaining notes are on the crystal's structure and ground state.", "The gap in r²SCAN is typically 20 to 30% too narrow, by our tests."], "structure": {"cell": {"a": 11.599, "b": 8.224, "c": 7.445}, "sites": [["La", "8d", 0.1724, 0.0013, 0.0529], ["Zr", "4c", 0.0093, 0.25, 0.5729], ["S", "4c", 0.0046, 0.25, 0.9417], ["S", "4c", 0.19, 0.25, 0.3576], ["S", "4c", 0.2932, 0.25, 0.8368], ["S", "8d", 0.0762, 0.5339, 0.6739]], "relaxed_in": "r²SCAN", "starting_structure": "a measured one from the Crystallography Open Database"}, "values": {"formation_energy_with_its_atom_put_in_its_element_eV": null, "element_as": null, "change_of_net_moment_muB": null}, "ground_state": {"method": "r²SCAN", "program": "dft", "energy_above_hull_meV_per_atom": 0, "magnetic_order": "none"}, "notes_on_the_results": {"notes": ["Its energy isn't settled. Of the 39 atoms over 5.0 Å away, it moves 2 by more than the 0.5 Å that is allowed. The largest such move is S's 0.72 Å, so the supercell may be too small for it, or the crystal unstable. In a supercell of 64 atoms that repeats every 11.1 Å, the calculation gave 7.50 eV for the vacancy, against ω-Zr (space group P6/mmm, lower in r²SCAN than its usual form). A lone vacancy's energy in this crystal may be very different, so nothing here counts as a value. A learned potential (PET-OMat) gave DFT its first guess. Ten further starting structures for DFT had a new bond or two between the vacancy's anions, or one anion moved into the empty site. Those gave no clearly lower form."]}, "run_times": {"this_property": ["The learned potential PET-OMat, relaxations of a supercell with a vacancy (63 atoms, 1 defect position): 58 s on 16 vCPUs (AMD EPYC).", "r²SCAN relaxation in a fixed cell, 16 runs (4 k-points): from 19 s (63 atoms, 5 steps) to 78 s (63 atoms, spin-polarised, 12 steps) on 16 vCPUs (AMD EPYC), summing to 10 min.", "r²SCAN single point, 31 runs (63 atoms): from 18 s to 45 s (both of those: 4 k-points, spin-polarised) on 16 vCPUs (AMD EPYC), summing to 14 min.", "r²SCAN single point, 3 runs: from 18 s (32 atoms, 8 k-points) to 30 s (63 atoms, 4 k-points) on 4 vCPUs (AMD EPYC), summing to 78 s.", "Together these used 6.8 vCPU-hours.", "Its runs, timed or not, include those on the perfect crystal, but not any shared ones behind its element's energy."]}}